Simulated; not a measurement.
{"formula": "TaPt12Sn3", "space_group": "P4/mmm", "property": "Bader charges", "method": {"name": "r²SCAN, with Bader's analysis of the density", "program": "our DFT code", "known_error": "In our tests on over 100 crystals, our DFT code's and VASP's mean charges of an element differed by 0.01 e in the median, and by about 0.3 e at most, in perchlorates, where our DFT code's match a calculation with all the electrons."}, "notes": ["Sites are numbered by element in the order of the structure's list, and are given only where an element's atoms differ by 0.05 e or more.", "A Bader charge is not an oxidation state: in a salt it's usually smaller, and in an alloy it also counts how the atoms share the space.", "Our own script averages the atoms' charges, and gives any maximum of the density on a bond between two like atoms of a non-metal or metalloid to those atoms.", "Electrons between the atoms, as in an electride, count as an atom's unless the density has a maximum there.", "The values leave out spin–orbit coupling."], "structure": {"cell": {"a": 4.008, "c": 16.116}, "sites": [["Ta", "1a", 0, 0, 0], ["Pt", "1c", 0.5, 0.5, 0], ["Pt", "1d", 0.5, 0.5, 0.5], ["Pt", "2h", 0.5, 0.5, 0.2453], ["Pt", "4i", 0, 0.5, 0.1177], ["Pt", "4i", 0, 0.5, 0.3739], ["Sn", "1b", 0, 0, 0.5], ["Sn", "2g", 0, 0, 0.2523]], "relaxed_in": "r²SCAN", "starting_structure": "a calculated one from the Alexandria database"}, "values": {"mean_charges_e": {"Ta": 1.91, "Pt": -0.46, "Sn": 1.2}, "charges_of_unlike_sites_e": {"Pt1": -0.49, "Pt2": -0.43, "Pt3": -0.46, "Pt4": -0.49, "Pt5": -0.43}, "mean_basin_volumes_Å3": {"Ta": 11.5, "Pt": 17.2, "Sn": 13.8}}, "ground_state": {"method": "r²SCAN", "program": "our DFT code", "energy_above_hull_meV_per_atom": 9, "magnetic_order": "none"}, "run_times": {"this_property": ["Our DFT code, r²SCAN single point with Bader charges (16 atoms, 864 k-points): 47 s on 16 vCPUs (Intel Xeon)."]}}